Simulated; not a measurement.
{"material": "A free film of tetragonal (P4₂/nmc) ZrO2 with (101) faces, 8 layers of cations thick, at its crystal's own lattice, with 4 × (H2O taken up) on each face of the cell", "series": ["A free film of tetragonal (P4₂/nmc) ZrO2 with (101) faces, 8 layers of cations thick, at its crystal's own lattice, with both faces ended alike. What changes is the ending.", "A free film of tetragonal (P4₂/nmc) ZrO2 with (101) faces, at its crystal's own lattice, with 4 × (H2O taken up) on each face of the cell. What changes is the thickness.", "A free film of a compound in the phase tetragonal (P4₂/nmc) with (101) faces, 8 layers of cations thick, at its crystal's own lattice, with 4 × (H2O taken up) on each face of the cell. What changes is the compound.", "A free film of ZrO2 with faces that come from the fluorite cube's {111}, 8 layers of cations thick, at its crystal's own lattice, with 4 × (H2O taken up) on each face of the cell. What changes is the phase and its face."], "method": "Plane-wave PAW DFT in VASP 6.6.1, with static nuclei and a 600 eV cutoff, on a neutral periodic film of Zr32O72H16 with 14 Å of vacuum and a dipole correction. It was cut from the crystal's r²SCAN+rVV10 structure (indexed on a cell of 3.595, 3.595 and 5.204 Å at 90.0°, 90.0° and 90.0°), with a face of 7.189 × 7.275 Å at 60.4°. Energies are on a 1×2 k-mesh that is shifted off Γ. Levels are on a 2×2 one with Γ, which can miss a band's edge, and so are HSE06's energies, as differences from r²SCAN+rVV10's. One-shot HSE06 is HSE06's energy and levels on r²SCAN+rVV10's orbitals, without self-consistency. There is no vibrational energy, substrate or electrode. The learned potential PET-MAD, with an electrostatic term of ours, relaxed 723 arrangements of a face on 1 cut of the crystal, with the inside held, and then 48 whole films. It also relaxed 11 starts made from the forms that like films take at another thickness or strain, in a smaller cell or in a like compound. With steps from PET-MAD, r²SCAN+rVV10 relaxed 3 structures, and this is the lowest that keeps the phase. The others ended +0.12 and +0.27 eV from it. No larger cell was searched, and no other phase unless this film or a like one fell into it. Every atom was free, with no symmetry. The other functionals' values are single points on that structure and on its crystal's. By our own marks, a film keeps its phase if at most a twentieth of its middle layers' bonds break, as few are new, and as vectors they lie within 0.3 Å of the crystal's on average, and keep 40% of the differences between their lengths. A bond that moves by over 1.2 Å counts as broken.", "known_errors": ["r²SCAN+rVV10's adsorption energies of water, with no vibrations, against 10 heats measured on oxides' powders: 39% off on average (our mark is 25%), and 10 are too large in size; the changes between them are 59% off (mark 50%), and 26 of 33 go the right way. This missed our marks.", "r²SCAN+rVV10's adsorption energies of water and ammonia, with no vibrations, against 6 from thermal desorption off single faces of TiO2 and MgO: 24% off on average (our mark is 25%), and 5 are too large in size; the changes between them are 40% off (mark 50%), and 6 of 6 go the right way. This met our marks.", "r²SCAN+rVV10's surface energies with water, against 7 measured on powders: 62% off on average (our mark is 25%), and 0 are too large in size; the changes between them are 92% off (mark 50%), and 13 of 17 go the right way. This missed our marks.", "The crystals' ionisation energies in HSE06, one-shot or self-consistent, against 9 from photoemission on oxides and GaN: 7% off on average (our mark is 10%), and 3 are too large in size; the changes between them are 71% off (mark 50%), and 24 of 27 go the right way. This missed our marks.", "A search with twice the effort, from another seed, found a lower form, by over 0.02 J/m², in 3 of 34 films with an ending or moved ions that keep their phase. The largest gain was 0.09 J/m², or 8% of their mean surface energy.", "The records give the forms so found, but a film with no such start may have missed as much.", "With hydrogen on the faces, the levels depend on which of several nearly tied arrangements is lowest. In 33 of our first 94 watered films with several forms, those within 0.1 eV of each other differed by over 0.5 eV in the vacuum's step, and by up to 1.9 eV, or 30% of an ionisation energy.", "In PBEsol, Quantum ESPRESSO's energies for each area differ from VASP's by 1.1% on average, in 82 of our bare films.", "On average over the 319 of our bare ZrO2 films that had both, one-shot HSE06 differs from self-consistent HSE06 by 0.2% in the energy for each area, +0.05 eV (+0.6%) in the ionisation energy and +0.12 eV (+2.4%) in the gap."], "thickness_at_the_crystal's_density_nm": 2.37, "r²SCAN+rVV10_phase": "Of the 160 bonds that its middle has as cut, it has broken 0, and it has made 0 new. As vectors they lie 0.02 Å from the crystal's, and have 104% of the differences between their lengths. The coordination there is 6.6. So it keeps its phase.", "energies": {"about": "The film's energy over that of its crystal and the gases, for the area of its two faces, so it's their mean. The cell takes up 8 H2O, as free molecules at 0 K.", "surface_energy_J_per_m2": {"r²SCAN+rVV10": -0.292, "r²SCAN": -0.324, "PBEsol": -0.335, "LDA": -0.642, "one-shot HSE06": -0.174}, "the_compound's_usual_phase": "monoclinic (P2₁/c)", "the_film's_energy_over_that_phase's_crystal_and_the_gases_meV_per_cation": {"r²SCAN+rVV10": 9.1, "r²SCAN": 22.3, "PBEsol": 19.3, "LDA": -59.1, "one-shot HSE06": 65.7}, "its_own_crystal's_part_of_that_meV_per_cation": {"r²SCAN+rVV10": 60.9, "r²SCAN": 79.8, "PBEsol": 78.7, "LDA": 54.7, "one-shot HSE06": 96.6}, "coverage": "8.80 × (H2O taken up) per nm²", "energy_of_the_change_from_the_bare_film_eV": {"for": "each (H2O taken up)", "r²SCAN+rVV10": -1.245, "r²SCAN": -1.109, "PBEsol": -1.083, "LDA": -1.457, "one-shot HSE06": -0.947, "methods_agree_on_the_sign": "yes"}}, "r²SCAN+rVV10_stress": {"about": "The film's stress beyond its crystal's, as the mean of its two faces. It's positive where a face would shrink, and x is along the cell's first axis.", "surface_stress_N_per_m": {"xx": -1.22, "yy": 1.2, "xy": 0.0}}, "levels_eV": {"the_top's_vacuum_over_the_bottom's": {"r²SCAN+rVV10": -0.01, "r²SCAN": -0.01, "PBEsol": -0.01, "LDA": -0.01}, "about_the_edges": "Against the vacuum beside each face. The film's own edges are its last filled and first empty levels, wherever in the film they lie. The crystal's edges are those of the bulk, placed by the mean potential at the middle layers' cations, so they leave out surface states and confinement.", "the_film's_own_edges": {"r²SCAN+rVV10": {"top": {"ionisation_energy": 5.89, "electron_affinity": 1.22}, "bottom": {"ionisation_energy": 5.9, "electron_affinity": 1.23}, "gap": 4.67}, "one-shot HSE06": {"top": {"ionisation_energy": 6.62, "electron_affinity": 0.94}, "bottom": {"ionisation_energy": 6.63, "electron_affinity": 0.95}, "gap": 5.68}}, "the_crystal's_edges": {"r²SCAN+rVV10": {"top": {"ionisation_energy": 5.88, "electron_affinity": 1.29}, "bottom": {"ionisation_energy": 5.88, "electron_affinity": 1.29}, "gap": 4.59}, "one-shot HSE06": {"top": {"ionisation_energy": 6.59, "electron_affinity": 0.8}, "bottom": {"ionisation_energy": 6.6, "electron_affinity": 0.81}, "gap": 5.79}}, "change_in_the_crystal's_ionisation_energy_from_the_bare_film_as_the_faces'_mean": {"r²SCAN+rVV10": -1.68, "one-shot HSE06": -1.67, "methods_agree_on_the_sign": "yes"}}, "r²SCAN+rVV10_structure": {"about": "Coordinations are Hoppe's effective ones, with their weighted bond lengths. An anion's charge is Bader's, with its hydrogens'. A face's anions are those down to 1.2 Å under its outer layer of cations.", "space_group_within_0.05_A": "P2_1/m", "its_cut_leaves_two_like_faces": true, "the_crystal": {"coordination": 6.7, "bond_A": 2.156, "bader_charge_e": 2.69, "anions": ["8 O on 4 cations at 2.23 Å, -1.34 e"]}, "layers_of_cations_from_the_top": {"coordination": [6.1, 6.5, 6.6, 6.6, 6.6, 6.6, 6.5, 6.1], "bond_A": [2.131, 2.153, 2.154, 2.155, 2.155, 2.154, 2.153, 2.131], "bader_charge_e": [2.69, 2.69, 2.69, 2.69, 2.69, 2.69, 2.69, 2.69]}, "spacings_between_them_A": [2.993, 2.971, 2.966, 2.965, 2.964, 2.969, 2.991], "their_changes_from_the_crystal's_percent": [1.2, 0.5, 0.3, 0.3, 0.2, 0.4, 1.1], "each_face's_anions_and_any_foreign_ones_inside": {"top": ["2 O on 3 cations at 2.09 Å, -1.29 e", "4 O on 4 cations at 2.25 Å, -1.33 e", "2 OH on 1 cation at 2.13 Å, -0.71 e", "2 OH on 3 cations at 2.37 Å, -0.72 e", "2 OH2 on 1 cation at 2.43 Å, -0.02 e"], "bottom": ["2 O on 3 cations at 2.09 Å, -1.29 e", "4 O on 4 cations at 2.25 Å, -1.33 e", "2 OH on 1 cation at 2.13 Å, -0.71 e", "2 OH on 3 cations at 2.37 Å, -0.72 e", "2 OH2 on 1 cation at 2.43 Å, -0.02 e"]}, "cell_A": [[7.189, 0.0, 0.0], [3.595, 6.325, 0.0], [0.0, 0.0, 40.5]], "fractional_positions": {"H": "0.2501 0.5002 0.8273; 0.7502 0.5002 0.8273; 0.2660 0.1780 0.8153; 0.5556 0.1782 0.8153; 0.7660 0.1782 0.8153; 0.0555 0.1782 0.8153; 0.8973 0.7059 0.8057; 0.3974 0.7058 0.8057; 0.5089 0.9820 0.1943; 0.0089 0.9819 0.1943; 0.8506 0.5091 0.1847; 0.3506 0.5091 0.1847; 0.6400 0.5095 0.1847; 0.1400 0.5095 0.1847; 0.1561 0.1873 0.1727; 0.6561 0.1873 0.1727", "O": "0.2105 0.0786 0.8131; 0.7106 0.0786 0.8131; 0.3031 0.3937 0.8105; 0.8031 0.3936 0.8104; 0.9074 0.6853 0.7821; 0.4073 0.6853 0.7821; 0.4416 0.1163 0.7642; 0.9416 0.1163 0.7642; 0.5722 0.3551 0.7420; 0.0723 0.3551 0.7420; 0.1222 0.7559 0.7352; 0.6222 0.7560 0.7352; 0.2514 0.9975 0.7051; 0.7514 0.9975 0.7051; 0.7872 0.4251 0.6968; 0.2871 0.4252 0.6967; 0.4214 0.6567 0.6687; 0.9213 0.6567 0.6687; 0.9588 0.0826 0.6609; 0.4588 0.0826 0.6609; 0.5919 0.3164 0.6317; 0.0919 0.3164 0.6317; 0.1274 0.7444 0.6243; 0.6274 0.7444 0.6243; 0.7619 0.9756 0.5953; 0.2619 0.9756 0.5953; 0.7974 0.4056 0.5876; 0.2974 0.4056 0.5876; 0.9316 0.6370 0.5585; 0.4316 0.6370 0.5585; 0.4663 0.0668 0.5510; 0.9663 0.0668 0.5510; 0.1010 0.2975 0.5220; 0.6010 0.2975 0.5220; 0.1364 0.7277 0.5145; 0.6364 0.7277 0.5145; 0.2708 0.9587 0.4853; 0.7708 0.9587 0.4853; 0.3052 0.3890 0.4778; 0.8052 0.3890 0.4778; 0.4399 0.6196 0.4488; 0.9399 0.6196 0.4488; 0.4755 0.0495 0.4413; 0.9755 0.0495 0.4413; 0.6098 0.2807 0.4122; 0.1098 0.2807 0.4122; 0.6443 0.7110 0.4045; 0.1443 0.7110 0.4045; 0.2788 0.9421 0.3755; 0.7788 0.9421 0.3755; 0.8150 0.3703 0.3681; 0.3150 0.3703 0.3681; 0.9481 0.6041 0.3390; 0.4481 0.6041 0.3390; 0.9847 0.0303 0.3311; 0.4847 0.0303 0.3311; 0.6190 0.2618 0.3031; 0.1190 0.2618 0.3031; 0.1552 0.6898 0.2948; 0.6552 0.6898 0.2948; 0.2843 0.9313 0.2647; 0.7843 0.9313 0.2647; 0.3338 0.3323 0.2580; 0.8338 0.3323 0.2580; 0.9645 0.5711 0.2358; 0.4645 0.5711 0.2358; 0.4987 0.0023 0.2178; 0.9988 0.0023 0.2178; 0.1030 0.2939 0.1895; 0.6030 0.2939 0.1895; 0.6957 0.6088 0.1869; 0.1957 0.6089 0.1869", "Zr": "0.2677 0.4642 0.7590; 0.7677 0.4642 0.7589; 0.2590 0.9814 0.7551; 0.7590 0.9814 0.7551; 0.1062 0.7871 0.6838; 0.6061 0.7871 0.6838; 0.6023 0.2947 0.6824; 0.1023 0.2947 0.6824; 0.9448 0.1096 0.6101; 0.4448 0.1096 0.6100; 0.9433 0.6124 0.6094; 0.4433 0.6124 0.6094; 0.7839 0.4316 0.5367; 0.2839 0.4316 0.5367; 0.2830 0.9332 0.5363; 0.7830 0.9332 0.5363; 0.6231 0.7532 0.4635; 0.1231 0.7532 0.4635; 0.6222 0.2548 0.4631; 0.1222 0.2548 0.4631; 0.4628 0.0740 0.3904; 0.9628 0.0740 0.3904; 0.9613 0.5768 0.3898; 0.4613 0.5768 0.3898; 0.8037 0.3924 0.3174; 0.3037 0.3924 0.3174; 0.3000 0.8998 0.3161; 0.8000 0.8998 0.3161; 0.1469 0.7062 0.2448; 0.6469 0.7062 0.2448; 0.1384 0.2232 0.2411; 0.6384 0.2232 0.2411"}}, "run_times": ["a crystal's r²SCAN+rVV10 relaxation in VASP, with steps from PET-MAD, 2 runs (12 atoms): 274 to 305 s each on 16 vCPUs (AMD EPYC).", "a search of the faces with the learned potential PET-MAD, 5 runs (96 to 120 atoms): 209 to 1,202 s each on 16 vCPUs (AMD EPYC, Intel Xeon).", "a film's r²SCAN+rVV10 relaxation in VASP, with steps from PET-MAD, 6 runs (96 to 120 atoms): 1,475 to 2,328 s each on 32 vCPUs (AMD EPYC, Intel Xeon).", "relaxations with the learned potential PET-MAD, 4 runs (96 to 120 atoms): 69 to 135 s each on 8 vCPUs (AMD EPYC, Intel Xeon).", "a film's single points in VASP, in r²SCAN+rVV10, r²SCAN, PBEsol and the LDA, with Bader's charges by critic2, 2 runs (96 to 120 atoms): 2,068 to 3,018 s each on 32 vCPUs (AMD EPYC).", "a film's one-shot HSE06 single point in VASP, after one in r²SCAN+rVV10, 2 runs (96 to 120 atoms): 2,180 to 3,121 s each on 32 vCPUs (AMD EPYC).", "a crystal's single points in VASP, in r²SCAN+rVV10, r²SCAN, PBEsol and the LDA, with Bader's charges by critic2 (12 atoms): 263 s on 8 vCPUs (AMD EPYC).", "a crystal's one-shot HSE06 single point in VASP, after one in r²SCAN+rVV10, 3 runs (12 atoms): 183 to 312 s each on 8 vCPUs (AMD EPYC).", "a crystal's single points in VASP, in r²SCAN+rVV10, r²SCAN, PBEsol and the LDA, with Bader's charges by critic2, 2 runs (12 atoms): 155 to 179 s each on 16 vCPUs (AMD EPYC).", "a molecule's r²SCAN+rVV10 relaxation in VASP, and its single points in the other functionals (3 atoms): 457 s on 16 vCPUs (AMD EPYC)."]}